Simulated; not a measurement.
{"formula": "Ca4GdO(BO3)3", "space_group": "Cm", "property": "the electronic and static permittivities, Born charges and optical vibrations at Γ", "method": {"name": "the dielectric response, starting from the crystal as relaxed in r²SCAN+D3", "program": "our DFT code", "run_in": "r²SCAN+D3, with HSE06's ε∞", "as_run": ["Our DFT code calculated the vibrations at Γ and the Born charges in r²SCAN+D3, from the forces and the Berry phases with atoms moved, for the relaxed crystal, in its magnetic order. Perturbation theory here doesn't take that functional with spin, so the electronic permittivity is HSE06's, on the same structure. In our tests HSE06's electronic permittivity was 5% below the measured one in MnO, and 7 to 25% below PBEsol+U's in four oxides."], "by_quantity": ["birefringence: HSE06, on the structure from r²SCAN+D3, of the electrons alone, at long wavelengths; in size", "electronic permittivity: HSE06, on the structure from r²SCAN+D3", "refractive index: HSE06, on the structure from r²SCAN+D3, of the electrons alone, at long wavelengths"], "in_general": "Perturbation theory gives the electronic permittivity and, except in most magnets, the Born charges. Where it can't take the ground state's functional, another stands in. Harmonic vibrations give the ions' part. Against measurements, r²SCAN's electronic permittivity was typically 5% off (HSE06's 2%), at worst 31% high or 66% low, and the top frequency 3%. Across 120 crystals, r²SCAN's static permittivity was typically 4% off below 20, and 21% above. Our DFT code gives the electrons' response and force constants. A repeat uses VASP. Our own scripts take slopes where runs give only forces or Berry phases, impose symmetry and sum rules, find the modes, and apply Gonze and Lee's formulas."}, "notes": ["Our DFT code calculated the vibrations at Γ and the Born charges in r²SCAN+D3, from the forces and the Berry phases with atoms moved, for the relaxed crystal, in its magnetic order. Perturbation theory here doesn't take that functional with spin, so the electronic permittivity is HSE06's, on the same structure. In our tests HSE06's electronic permittivity was 5% below the measured one in MnO, and 7 to 25% below PBEsol+U's in four oxides."], "structure": {"cell": {"a": 8.051, "b": 15.937, "c": 3.538, "beta": 101.27}, "sites": [["Ca", "4b", 0, 0.1126, 0], ["Ca", "4b", 0.123, 0.3171, 0.3285], ["Gd", "2a", 0.3591, 0, 0.6717], ["B", "2a", 0.7341, 0, 0.3729], ["B", "4b", 0.3102, 0.1942, 0.7558], ["O", "2a", 0.1848, 0, 0.0913], ["O", "2a", 0.5597, 0, 0.2746], ["O", "4b", 0.1526, 0.1716, 0.5578], ["O", "4b", 0.3203, 0.4251, 0.4218], ["O", "4b", 0.3291, 0.2687, 0.9538], ["O", "4b", 0.4485, 0.1427, 0.7516]], "relaxed_in": "r²SCAN+D3", "starting_structure": "a measured one from the Crystallography Open Database"}, "values": {"electronic_permittivity": "2.92 (in HSE06, on the structure from r²SCAN+D3)", "static_permittivity": 10.1, "refractive_index": "1.71 (in HSE06, on the structure from r²SCAN+D3)", "birefringence": "0.036 (in HSE06, on the structure from r²SCAN+D3)", "lowest_optical_vibration_at_Γ_in_cm⁻¹": "41 (in r²SCAN+D3)", "highest_vibration_at_Γ_without_the_longitudinal_shift_in_cm⁻¹": "1358 (in r²SCAN+D3)", "highest_vibration_at_Γ_with_the_longitudinal_shift_in_cm⁻¹": 1370}, "notes_on_the_results": {"notes": ["Electronic permittivity ε∞, with the ions held: 2.95 along b, and from 2.85 to 2.97 in the plane of a and c, with a mean of 2.92. Well below the gap and above the vibrations, the mean gives a refractive index of 1.710, and the birefringence is 0.036.", "Born charges in e, as means over directions, with their range over an element's sites: Ca +2.39 to +2.44, Gd +3.76, B +1.94 to +2.11, O −2.36 to −1.86.", "Static permittivity, with the ions free and the cell held: 11.5 along b, and from 8.29 to 10.5 in the plane of a and c, with a mean of 10.1. Of the 7.18 that the ions add to the mean, 1.07 comes from the vibration at 131 cm⁻¹ (kinetic energy 53% O and 37% Ca), 0.70 from that at 325 cm⁻¹ (56% O and 37% Ca) and 0.68 from that at 256 cm⁻¹ (74% O and 14% Ca). The lowest vibration that adds 0.1 or more is at 95 cm⁻¹ (53% Gd, 26% O and 18% Ca), and adds 0.33. The polar vibrations' mean frequency, weighted by what each adds and taken over inverse squares, is 187 cm⁻¹.", "Optical vibrations at Γ, without the longitudinal shift, run from 41 to 1358 cm⁻¹, and number 51. The lowest one's kinetic energy is 49% O, 28% Ca and 23% Gd, and the highest one's 70% B and 30% O. With the field that a long polar wave brings, the highest frequency in any direction is 1370 cm⁻¹.", "For comparison, the crystal was relaxed again and calculated wholly in PBEsol, without dispersion forces. Its volume there is 0.2% smaller. That gives a mean electronic permittivity of 3.31 and a static one of 11.4, with the lowest vibration at 37 cm⁻¹."]}, "run_times": {"this_calculation": ["Our DFT code, r²SCAN+D3 finite-difference Γ-point phonons with their ground state (36 atoms, 24 k-points, spin-polarised): 54 min on 16 vCPUs (AMD EPYC).", "Our DFT code, r²SCAN+D3 single point with Berry-phase polarisation, 59 runs (36 atoms, 4×4×4 k-mesh, spin-polarised): 2.5 to 22 min each on 16 vCPUs, summing to 4.9 h.", "Our DFT code, HSE06 single point (36 atoms, 6 k-points, spin-polarised): 3.8 min on 16 vCPUs (Intel Xeon).", "Our DFT code, HSE06 DFPT permittivity and Born charges with their ground state (36 atoms, 6 k-points, spin-polarised): 11 min on 32 vCPUs (AMD EPYC).", "Our DFT code, PBEsol single point (36 atoms, 24 k-points, spin-polarised): 68 s on 4 vCPUs (Intel Xeon).", "Our DFT code, PBEsol single point (36 atoms, 90 k-points, spin-polarised): 56 s on 16 vCPUs (AMD EPYC).", "Our DFT code, PBEsol relaxation (36 atoms, 24 k-points, spin-polarised, 8 steps): 97 s on 16 vCPUs (AMD EPYC).", "Our DFT code, PBEsol single point with band energies, 2 runs (36 atoms, 90 k-points, spin-polarised): 95 s (bands at 67 k-points) and 95 s (bands at 27 k-points) on 16 vCPUs (AMD EPYC).", "Our DFT code, PBEsol DFPT Γ-point phonons, permittivity and Born charges with their ground state (36 atoms, 24 k-points, spin-polarised): 61 min on 16 vCPUs (AMD EPYC).", "Together these used 118 vCPU-hours."]}}